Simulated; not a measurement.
{"formula": "Tl3MnCr3Se8", "space_group": "R-3m", "property": "Bader charges", "method": {"name": "r²SCAN, with Bader's analysis of the density", "program": "our DFT code", "known_error": "In our tests on over 100 crystals, our DFT code's and VASP's mean charges of an element differed by 0.01 e in the median, and by about 0.3 e at most, in perchlorates, where our DFT code's match a calculation with all the electrons."}, "notes": ["Sites are numbered by element in the order of the structure's list, and are given only where an element's atoms differ by 0.05 e or more.", "A Bader charge is not an oxidation state: in a salt it's usually smaller, and in an alloy it also counts how the atoms share the space.", "Our own script averages the atoms' charges, and gives any maximum of the density on a bond between two like atoms of a non-metal or metalloid to those atoms.", "Electrons between the atoms, as in an electride, count as an atom's unless the density has a maximum there.", "The values leave out spin–orbit coupling.", "The remaining notes are on the crystal's structure and ground state.", "Without a U, r²SCAN can turn an insulating sulfide or selenide with moments into a metal, as r²SCAN did GaV₄S₈ in our tests, though most such metals had no gap in HSE06 either.", "r²SCAN can give a metal moments that are too large, or that the real one lacks, and can choose the wrong order."], "values": {"mean_charges_e": {"Tl": 0.59, "Mn": 1.19, "Cr": 1.27, "Se": -0.84}, "charges_of_unlike_sites_e": {"Se1": -0.9, "Se2": -0.83}, "mean_basin_volumes_Å3": {"Tl": 29.8, "Mn": 10.9, "Cr": 10.8, "Se": 28.8}}, "structure": {"cell": {"a": 7.481, "c": 22.79}, "sites": [["Tl", "9d", 0.5, 0, 0.5], ["Mn", "3a", 0, 0, 0], ["Cr", "9e", 0.5, 0, 0], ["Se", "6c", 0, 0, 0.2737], ["Se", "18h", 0.1668, 0.8332, 0.0595]], "relaxed_in": "r²SCAN", "starting_structure": "a calculated one from the Alexandria database"}, "ground_state": {"method": "r²SCAN", "program": "our DFT code", "energy_above_hull_meV_per_atom": 4, "magnetic_order": "ferromagnetic"}, "run_times": {"this_property": ["Our DFT code, r²SCAN single point with Bader charges (15 atoms, 400 k-points, spin-polarised): 80 s on 16 vCPUs (Intel Xeon)."]}}